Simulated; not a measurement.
{"formula": "K4EuGe2Se6", "space_group": "C2", "property": "Mössbauer parameters", "of": {"nucleus": "151Eu"}, "method": {"name": "r²SCAN+rVV10", "program": "dft", "known_error": "In our tests its isomer shifts missed 26 measured ones by 1.3 mm/s on average, of a range of 14."}, "notes": ["The parameters are for atoms at rest. Velocities are for the γ ray of 21.54 keV. The coupling is eQVzz, for the ground level's tabulated quadrupole moment Q of +903 mb (Stone, IAEA, INDC(NDS)-0833, 2021).", "The isomer shift is against EuF₃, from the density at the nucleus by a straight line that is fitted to the measured shifts of 26 sites. It spreads the shifts of Eu(II) about half as widely again as they are measured. For Eu(III) it has held only in oxides and a fluoride. Beside Cl and Br, r²SCAN left that ion partly divalent, and its shift 4 mm/s too low. We haven't compared this nucleus's calculated couplings with measured ones.", "Spin–orbit coupling is left out, which can move the gradients at and beside Eu. In our tests it moved some heavy elements' by next to nothing, and Bi's in Bi₂Se₃ by over half.", "The gradients are those of the magnetic state, whose order, uneven filling of the orbitals or slight distortion can give a site a gradient or an asymmetry that the structure's symmetry forbids.", "The remaining notes are on the crystal's structure and ground state.", "r²SCAN can make the volume of a compound of divalent Eu 5% too small.", "r²SCAN puts europium's filled 4f states too high, so the real gap may be much wider than r²SCAN's.", "r²SCAN+rVV10 can choose the wrong magnetic order, or give one to a crystal that really has none."], "caution": "The crystal's structure or ground state is in some doubt; see the notes after the results.", "structure": {"cell": {"a": 7.418, "b": 12.792, "c": 8.556, "beta": 106.7}, "sites": [["K", "2a", 0, 0, 0], ["K", "2a", 0, 0.3081, 0], ["K", "2a", 0, 0.6428, 0], ["K", "2b", 0, 0.1515, 0.5], ["Eu", "2b", 0, 0.482, 0.5], ["Ge", "4c", 0.0486, 0.8184, 0.6485], ["Se", "4c", 0.2129, 0.658, 0.728], ["Se", "4c", 0.2266, 0.8293, 0.2631], ["Se", "4c", 0.2487, 0.9655, 0.7334]], "relaxed_in": "r²SCAN+rVV10", "starting_structure": "a guess, made by putting other elements into another crystal's structure, and relaxing or resizing it with learned potentials"}, "values": {"sites": {"Eu": {"isomer_shift_mm_per_s": -12.1, "quadrupole_coupling_mm_per_s": -3.74, "Vzz_1e21_V_per_m2": -2.98, "asymmetry": 0.17, "Vzz_axis": "at 52° to its shortest bond (to Se)"}}}, "ground_state": {"method": "r²SCAN+rVV10", "program": "dft", "energy_above_hull_meV_per_atom": 0, "magnetic_order": "ferromagnetic", "kind_of_order_is_decided_in_this_method": false}, "notes_on_the_results": {"notes": ["No hyperfine field is given, since in our tests at Eu and Gd its contact part was 3 to 8 times the whole measured field.", "The remaining notes are on the crystal's structure and ground state.", "The magnetic order is undecided, since the lowest states are too close to rank with confidence. The spins lie 7.4 Å or more apart and hardly couple, so they would be paramagnetic at all but the lowest temperatures."]}, "run_times": {"this_property": ["r²SCAN+rVV10 single point with electric field gradients (13 atoms, 96 k-points, spin-polarised): 51 s on 16 vCPUs (AMD EPYC)."]}}